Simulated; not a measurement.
{"molecule": "Ru(allyl)2(CO)", "what": "The cross section and rate for the ionisation of bis(allyl)(carbonyl)ruthenium by electrons, with its polarisability, in the gas", "formula": "C7H10ORu", "ligands": {"allyl": "allyl", "CO": "carbonyl"}, "about": "Each species is calculated as one molecule in vacuum, in its lowest form found. Molecules are chosen to fill series, and some have never been made.", "series": ["The ions of Ru(CO)X2, in the gas", "The ions of Ru(allyl)ₙ(CO), in the gas", "The ions of Ru(allyl)2(CO)ₙ, in the gas"], "method": {"structure": "The lowest form found of the neutral, a singlet, from starts that the learned potential OrbMol-v2 proposed. It was relaxed in ωB97X-D3(BJ), in PySCF.", "cross_section": "The binary-encounter-Bethe (BEB) model of Kim and Rudd (Phys. Rev. A 50, 3954), a formula with no fitted constant, on the binding and kinetic energies of Hartree–Fock orbitals from PySCF 2.15.1. Those are in def2-TZVP. The level with the largest share (96%) of the orbital that ωB97X-D3(BJ)'s ion lacks is moved to ωB97M-V's vertical ionisation energy, as is any that lies above that, and the others keep Hartree–Fock's energies, which are often too deep. The rates depend strongly on those levels, so they're rougher than the peak. It's the total over all the ions that a collision gives, but leaves out excitation followed by autoionisation. Orbitals of like energies are listed together. Atoms beyond Ne have that basis uncontracted, and SBKJC core potentials, after Huo and Kim (Chem. Phys. Lett. 319, 576). Ionisation from those cores is left out.", "on_G₀W₀'s_levels": "The same sum, on ωB97X-D3(BJ)'s orbitals in that basis, with their binding energies from PySCF's G₀W₀ (density-fitted, by analytic continuation), and with no level moved. Each estimates a band of the photoelectron spectrum, without spin–orbit coupling, though beyond about 20 eV a real band often breaks up into satellites. Levels that DFT puts deeper than 40 eV only keep DFT's energies, and are marked so. A level's make-up is Löwdin's, in the free atoms' orbitals.", "dipole_and_polarisability": "ωB97M-V without its VV10 term, in PySCF, with all electrons in x2c-TZVPPall and diffuse functions. The polarisability is the electronic part alone, from the dipole in small static fields."}, "checks_against_measurements": ["On 1 measured peak cross section of a transition metal's compound, BEB on Hartree–Fock's levels is off by 0.30 Å² (2.0%), but that is too few to judge. BEB on G₀W₀'s levels is off by 9.7%.", "The rates, and the cross sections away from the peak, aren't checked.", "On 23 measured first photoelectron bands of transition metals' compounds (mostly closed shells), G₀W₀ is off by a mean of 0.25 eV (2.6%) and at most 0.7 eV, which passes the limit of 5% that was set beforehand. Their deeper levels aren't checked.", "On 16 measured polarisabilities (of hydrides, halides, three metallocenes and OsO4), ωB97M-V is off by a mean of 0.31 Å³ (3.6%), which passes the limit of 6% that was set beforehand, as do its trends. It had no case like this one, so this counts as unchecked."], "vertical_ionisation_energy_eV": {"ωB97M-V": 7.81, "PBE0-D3(BJ)": 7.69, "r²SCAN-D4": 7.6, "B2GP-PLYP-D3(BJ)": 7.89}, "Hartree–Fock_orbitals_[binding_eV,kinetic_eV,electrons]": [[8.0, 31.2, 2, "moved to the ionisation energy"], [10.1, 60.0, 2], [10.7, 41.6, 2], [10.9, 61.0, 2], [11.3, 47.2, 4], [12.8, 31.0, 2], [14.3, 30.3, 2], [14.6, 32.4, 4], [14.9, 28.7, 2], [16.1, 33.0, 4], [16.7, 49.6, 2], [17.2, 50.1, 4], [18.1, 31.2, 4], [21.0, 33.9, 4], [21.5, 63.9, 2], [25.0, 37.8, 4], [29.5, 39.6, 4], [40.1, 76.6, 2], [60.3, 59.6, 6], [87.7, 37.2, 2], [306.4, 436.0, 14], [561.3, 794.4, 2]], "BEB_cross_section_Å²": {"8 eV": 0.0432, "10 eV": 0.539, "12 eV": 1.46, "15 eV": 3.46, "20 eV": 7.78, "30 eV": 14.6, "50 eV": 20.6, "70 eV": 22.0, "100 eV": 21.7, "200 eV": 17.6, "500 eV": 10.5, "1000 eV": 6.39}, "its_peak": {"eV": 78, "Å²": 22.1}, "BEB_rate_coefficient_for_Maxwellian_electrons_m³_per_s": {"kT = 2 eV": {"value": 8.2e-16, "with_the_methods'_highest_and_lowest_ionisation_energies": [7.9e-16, 9e-16]}, "kT = 3 eV": {"value": 5.3e-15, "with_the_methods'_highest_and_lowest_ionisation_energies": [5.2e-15, 5.6e-15]}, "kT = 5 eV": {"value": 3e-14, "with_the_methods'_highest_and_lowest_ionisation_energies": [3e-14, 3.1e-14]}, "kT = 10 eV": {"value": 1.5e-13, "with_the_methods'_highest_and_lowest_ionisation_energies": [1.5e-13, 1.5e-13]}}, "on_G₀W₀'s_levels": {"G₀W₀_levels_[binding_eV,kinetic_eV,electrons,make-up]": [[7.8, 35.4, 2, "82% C 2p"], [8.2, 57.9, 2, "76% Ru 4d"], [9.2, 58.6, 2, "67% Ru 4d"], [9.4, 62.2, 2, "73% Ru 4d"], [10.2, 45.2, 2, "54% C 2p, 43% Ru 4d"], [10.7, 33.3, 2, "87% C 2p"], [11.9, 32.1, 2, "70% C 2p, 20% H 1s"], [13.3, 31.8, 4, "59% C 2p, 34% H 1s"], [13.4, 34.1, 2, "67% C 2p, 28% H 1s"], [13.7, 30.0, 2, "64% C 2p, 22% H 1s"], [14.6, 32.3, 2, "69% C 2p, 25% H 1s"], [14.7, 38.7, 2, "58% C 2p, 22% O 2p"], [14.9, 50.2, 2, "57% O 2p, 36% C 2p"], [15.1, 44.0, 2, "42% C 2p, 39% O 2p"], [15.2, 57.2, 2, "31% O 2p, 22% C 2p"], [16.4, 30.6, 4, "58% C 2p, 24% H 1s"], [18.2, 62.4, 2, "33% O 2p, 27% C 2s"], [18.7, 32.6, 2, "38% C 2p, 31% H 1s"], [18.8, 36.1, 2, "33% C 2p, 29% H 1s"], [21.7, 38.8, 4, "48% C 2s, 24% C 2p"], [25.1, 40.4, 4, "65% C 2s"], [33.7, 77.7, 2, "57% O 2s"], [53.4, 60.0, 6, "98% Ru 4p", "DFT's"], [76.8, 37.4, 2, "93% Ru 4s", "DFT's"], [280.3, 435.5, 14, "99% C 1s", "DFT's"], [524.4, 793.7, 2, "100% O 1s", "DFT's"]], "BEB_cross_section_Å²": {"8 eV": 0.0472, "10 eV": 0.902, "12 eV": 2.37, "15 eV": 5.13, "20 eV": 10.7, "30 eV": 18.6, "50 eV": 24.9, "70 eV": 26.2, "100 eV": 25.5, "200 eV": 20.3, "500 eV": 12.0, "1000 eV": 7.29}, "its_peak": {"eV": 74, "Å²": 26.2}, "BEB_rate_coefficient_for_Maxwellian_electrons_m³_per_s": {"kT = 2 eV": 1.2e-15, "kT = 3 eV": 7.8e-15, "kT = 5 eV": 4.2e-14, "kT = 10 eV": 2e-13}, "agreement": "Its first level, at 7.78 eV, is within 1% of ωB97M-V's vertical ionisation energy. Its peak is 19% above that on Hartree–Fock's levels, and its rate at kT = 3 eV is 47% above theirs."}, "in_ωB97M-V": {"dipole_moment_D": 1.81, "mean_polarisability_Å³": 18.1}, "atoms_in_ωB97X-D3(BJ)_Å": "Ru 0.000 0.000 0.000; C 0.554 0.404 2.055; C 1.656 -0.161 1.357; C 2.123 0.404 0.139; H 0.144 -0.117 2.922; H 0.454 1.499 2.090; H 1.967 -1.181 1.612; H 2.892 -0.118 -0.434; H 2.139 1.499 0.034; C -0.520 0.564 -2.025; C -1.661 0.038 -1.359; C -2.089 0.562 -0.109; H -0.146 0.067 -2.923; H -0.342 1.649 -1.996; H -2.043 -0.940 -1.673; H -2.895 0.063 0.433; H -2.027 1.647 0.061; C -0.059 -1.775 -0.059; O -0.097 -2.931 -0.098", "run_times": ["ωB97X-D3(BJ) relaxations of a neutral species, with its vibrations, and its single points in four functionals and with spin–orbit coupling, and its ions at that structure, its Hartree–Fock orbitals and its dipole in small fields, in PySCF (19 atoms): 1,345 s on 8 vCPUs (AMD EPYC).", "ωB97X-D3(BJ) single points of a neutral and its cation, with the neutral's Hartree–Fock orbitals and G0W0 levels, in PySCF (19 atoms): 140 s on 8 vCPUs (AMD EPYC)."]}